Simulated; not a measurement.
{"formula": "C16H12CoN8", "space_group": "P-1", "property": "band gap", "method": {"name": "HSE06, without phonons or spin–orbit coupling", "program": "dft", "known_error": "In our tests on 44 magnetic insulators of 3d metals, HSE06 missed the measured gap, mostly an edge of absorption, by 0.7 eV on average, and was usually too wide."}, "notes": ["Whether the gap is direct is judged in the zone of the magnetic cell, which is twice as large as the crystal's primitive cell and folds its bands.", "HSE06 can open a false gap in a magnetic chalcogenide, pnictide or intermetallic compound of V, Cr, Fe, Co or Ni that is really a metal, or make a real gap far too wide: in one of our tests three times the measured one.", "Excitations within a partly filled d shell can absorb light far below this gap.", "The remaining notes are on the crystal's structure and ground state.", "r²SCAN+rVV10 can choose the wrong magnetic order, or give one to a crystal that really has none."], "values": {"band_gap_eV": 3.36, "gap_type": "indirect, but nearly direct", "least_direct_gap_eV": 3.39}, "structure": {"cell": {"a": 6.969, "b": 7.297, "c": 9.176, "alpha": 76.49, "beta": 69.9, "gamma": 62.5}, "sites": [["Co", "1a", 0, 0, 0], ["C", "2i", 0.0099, 0.4232, 0.4545], ["C", "2i", 0.0577, 0.1118, 0.2922], ["C", "2i", 0.1448, 0.7842, 0.6004], ["C", "2i", 0.1681, 0.6312, 0.522], ["C", "2i", 0.2083, 0.3231, 0.3407], ["C", "2i", 0.2321, 0.1719, 0.26], ["C", "2i", 0.283, 0.2707, 0.8738], ["C", "2i", 0.3217, 0.5516, 0.8991], ["N", "2i", 0.0846, 0.9493, 0.2175], ["N", "2i", 0.1943, 0.1622, 0.8906], ["N", "2i", 0.2647, 0.7139, 0.9392], ["N", "2i", 0.4034, 0.3731, 0.8464], ["H", "2i", 0.0115, 0.1257, 0.7137], ["H", "2i", 0.2477, 0.8416, 0.1907], ["H", "2i", 0.2832, 0.8279, 0.5751], ["H", "2i", 0.3277, 0.5581, 0.4378], ["H", "2i", 0.3508, 0.3603, 0.3137], ["H", "2i", 0.3901, 0.0972, 0.1747]], "relaxed_in": "r²SCAN+rVV10", "starting_structure": "a measured one from the Crystallography Open Database"}, "ground_state": {"method": "r²SCAN+rVV10", "program": "dft", "energy_above_hull_meV_per_atom": 222, "band_gap_eV": 1.44, "magnetic_order": "antiferromagnetic"}, "notes_on_the_results": {"notes": ["The remaining notes are on the crystal's structure and ground state.", "Its volume ends 6% smaller than in the measured structure from which it began. The calculation leaves out thermal and zero-point expansion."]}, "run_times": {"this_property": ["HSE06 single point with band energies (74 atoms, 12 k-points, bands at 6 k-points, spin-polarised): 1.9 min on 32 vCPUs (AMD EPYC)."]}}